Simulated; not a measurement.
{"formula": "La2Zn3", "space_group": "Cmcm", "property": "orbital make-up of the electronic states", "method": {"name": "r²SCAN, with Löwdin's projections of the states", "program": "our DFT code", "known_error": "In our tests on 61 crystals, our DFT code and VASP agreed within 0.05 eV on a centre and 1 point on a share nine times in ten, but another choice of orbitals often changes a share by 10 to 60% of itself, and typically moves a centre by 0.1 eV, or by 0.3 for an early metal's d and 0.7 for a metal's p."}, "notes": ["Our DFT code projects the states on free atoms' orbitals, made orthogonal by Löwdin's method, and our own script averages over energy, so counts and shares are approximate.", "A shell's centre is the mean energy of the middle 80% of its filled states, over all its element's atoms, and its marks are the means around their 10% and 90% points. Its count includes its share of the bonds, so a formally empty shell has one too.", "In our tests against measurement (in arXiv:1505.05245 and arXiv:2007.11150), r²SCAN put the d states of Zn and Cd 1.6 to 3.2 eV too high.", "Energies are from the Fermi level, and states are counted down to −12 eV, or −17 for La 5d and Zn 3d. A shell may have gaps between its marks, so its centre is a mean and needn't be a level. Weight in a distant band can pull a mark far out, and the centre too.", "Densities of states are of both spins, and are converged to about 5%, except beside narrow peaks and in dips. Those at the Fermi level are averaged over about 0.1 eV, so beside a steep edge they take in its tail.", "The rest of the states lies in shells that aren't named, such as most elements' outer s, or in no orbital, as between the atoms. Most metals' empty p shells aren't projected on, so their neighbours' counts and shares take in part of that weight.", "The d shell of La is wide enough to take in part of the neighbours' states, so its weight in the filled states and at the Fermi level can be too high.", "The f shell of La is empty in the free atom, so its count is mixed in from other states, and its weight in the filled states and at the Fermi level depends much on the projection."], "caution": "The crystal's structure or ground state is in some doubt; see the notes after the results.", "values": {"filled_shells": {"La 5d": {"electrons_per_atom": 2.7, "centre_eV": -1.57, "lower_mark_eV": -4.9, "upper_mark_eV": -0.2}, "La 4f": {"electrons_per_atom": 0.2, "centre_eV": -1.02, "lower_mark_eV": -4.4, "upper_mark_eV": -0.1}, "Zn 3d": {"electrons_per_atom": 9.9, "centre_eV": -7.25, "lower_mark_eV": -7.6, "upper_mark_eV": -7.0}}, "states_at_the_fermi_level_per_eV_per_atom": 0.92, "mean_states_per_eV_per_atom_in_ranges_from_the_fermi_level": {"−1.5 to 0 eV": 0.74, "−0.3 to 0 eV": 0.9, "0 to 0.3 eV": 0.91, "0 to 1.5 eV": 0.79}, "shares_at_the_fermi_level_percent": {"La 5d": 62, "La 4f": 6, "Zn 3d": 1, "the rest": 31}, "states_at_the_fermi_level_per_eV_per_atom_of_its_element": {"La 5d": 1.43, "La 4f": 0.15, "Zn 3d": 0.012}}, "structure": {"cell": {"a": 3.762, "b": 28.215, "c": 4.592}, "sites": [["La", "4c", 0, 0.0703, 0.25], ["La", "4c", 0, 0.7929, 0.25], ["Zn", "4c", 0, 0.3833, 0.25], ["Zn", "4c", 0, 0.4769, 0.25], ["Zn", "4c", 0, 0.6666, 0.25]], "relaxed_in": "r²SCAN", "starting_structure": "a calculated one from the Alexandria database"}, "ground_state": {"method": "r²SCAN", "program": "our DFT code", "energy_above_hull_meV_per_atom": 34, "magnetic_order": "ferromagnetic", "kind_of_order_is_decided_in_this_method": false}, "notes_on_the_results": {"notes": ["Within 1.5 eV of the Fermi level the density of states, per eV and atom and averaged over about 0.1 eV, is highest (1.08) at +0.55 eV. It stays above half of that from −1.33 to +0.97 eV. Within 1.5 eV of the Fermi level it is lowest (0.31) at the lower end of that range.", "The remaining notes are on the crystal's structure and ground state.", "The magnetic order is undecided, since a rougher run with opposed spins, which are slight within the atomic spheres, ended near or below parallel spins and wasn't followed up. DFT often gives a metal weak moments that the real one lacks, so this one's may not be real."]}, "run_times": {"this_property": ["Our DFT code, r²SCAN single point with density of states, 2 runs (10 atoms, 4,536-point k-mesh for the density of states, spin-polarised): 3.3 min (800 k-points) and 8.8 min (2,352 k-points) on 16 vCPUs (AMD EPYC)."]}}